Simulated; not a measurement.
{"formula": "Rb3Ce2MnS6", "space_group": "C2/m", "property": "band gap", "method": {"name": "HSE06, without phonons or spin–orbit coupling", "program": "dft", "known_error": "In our tests on 44 magnetic insulators of 3d metals, HSE06 missed the measured gap, mostly an edge of absorption, by 0.7 eV on average, and was usually too wide."}, "notes": ["Whether the gap is direct is judged in the zone of the magnetic cell, which is twice as large as the crystal's primitive cell and folds its bands.", "HSE06 can hold up moments and open a false gap in a compound that is really a metal, as many with one d electron or a mixed valence are.", "The remaining notes are on the crystal's structure and ground state.", "r²SCAN leaves the 4f electron of trivalent Ce at the Fermi level, which can make an insulator a metal. A partly filled 4f shell has several states in r²SCAN, and a calculation can end in one that is up to 0.1 eV per atom above the lowest.", "Without a U, r²SCAN+rVV10 can turn an insulating sulfide or selenide with moments into a metal, as r²SCAN did GaV₄S₈ in our tests, though most such metals had no gap in HSE06 either.", "r²SCAN+rVV10 can give a metal moments that are too large, or that the real one lacks, and can choose the wrong order."], "caution": "Some of these results are doubtful; see the notes after them.", "values": {"band_gap_eV": 0.47, "gap_type": "direct", "least_direct_gap_eV": 0.47}, "structure": {"cell": {"a": 7.035, "b": 12.201, "c": 7.94, "beta": 107.21}, "sites": [["Rb", "2a", 0, 0, 0], ["Rb", "4g", 0, 0.3343, 0], ["Ce", "4h", 0, 0.1668, 0.5], ["Mn", "2d", 0, 0.5, 0.5], ["S", "4i", 0.2392, 0, 0.6915], ["S", "8j", 0.2262, 0.3381, 0.6921]], "relaxed_in": "r²SCAN+rVV10", "starting_structure": "a calculated one from the Alexandria database"}, "ground_state": {"method": "r²SCAN+rVV10", "program": "dft", "energy_above_hull_meV_per_atom": 42, "band_gap_eV": 0.0, "magnetic_order": "antiferromagnetic", "kind_of_order_is_decided_in_this_method": false}, "notes_on_the_results": {"notes": ["HSE06's state is the lower of two that were found with the d or f orbitals filled differently, by 7 meV per atom.", "The remaining notes are on the crystal's structure and ground state.", "The magnetic order is undecided, since the lowest states are too close to rank with confidence.", "The ground state's Fermi level lies less than 0.1 eV above a gap of about 0.7 eV, with 2 electrons between them for every 24 atoms, and less than 0.1 eV below a gap of about 0.7 eV, with 2 holes between them for every 24 atoms."]}, "run_times": {"this_property": ["HSE06 single point with band energies, 3 runs (24 atoms, 18 k-points, bands at 7 k-points, spin-polarised): 31 to 60 min each on 32 vCPUs (Intel Xeon), summing to 2.1 h.", "PBEsol+U single point, 2 runs (24 atoms, 4 k-points, spin-polarised): 1.9 to 2.5 min each on 4 vCPUs (Intel Xeon).", "PBEsol+U search for the lowest filling of the orbitals (24 atoms, 4 k-points, spin-polarised, light settings): 4.5 min on 4 vCPUs (Intel Xeon).", "Together these used 69 vCPU-hours."]}}